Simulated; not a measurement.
{"formula": "LaPtAuAl5", "space_group": "Imm2", "property": "orbital make-up of the electronic states", "method": {"name": "r²SCAN, with Löwdin's projections of the states", "program": "our DFT code", "known_error": "In our tests on 61 crystals, our DFT code and VASP agreed within 0.05 eV on a centre and 1 point on a share nine times in ten, but another choice of orbitals often changes a share by 10 to 60% of itself, and typically moves a centre by 0.1 eV, or by 0.3 for an early metal's d and 0.7 for a metal's p."}, "notes": ["Our DFT code projects the states on free atoms' orbitals, made orthogonal by Löwdin's method, and our own script averages over energy, so counts and shares are approximate.", "A shell's centre is the mean energy of the middle 80% of its filled states, over all its element's atoms, and its marks are the means around their 10% and 90% points. Its count includes its share of the bonds, so a formally empty shell has one too.", "Energies are from the Fermi level, and states are counted down to −12 eV, or −17 for La 5d and Al 3p. A shell may have gaps between its marks, so its centre is a mean and needn't be a level. Weight in a distant band can pull a mark far out, and the centre too.", "Densities of states are of both spins, and are converged to about 5%, except beside narrow peaks and in dips. Those at the Fermi level are averaged over about 0.1 eV, so beside a steep edge they take in its tail.", "The rest of the states lies in shells that aren't named, such as most elements' outer s, or in no orbital, as between the atoms. Most metals' empty p shells aren't projected on, so their neighbours' counts and shares take in part of that weight.", "The d shell of La is wide enough to take in part of the neighbours' states, so its weight in the filled states and at the Fermi level can be too high.", "The f shell of La is empty in the free atom, so its count is mixed in from other states, and its weight in the filled states and at the Fermi level depends much on the projection.", "These states are calculated without spin–orbit coupling, which would split Au 5d and Pt 5d."], "structure": {"cell": {"a": 4.16, "b": 7.314, "c": 9.961}, "sites": [["La", "2a", 0, 0, 0], ["Pt", "2b", 0, 0.5, 0.2433], ["Au", "2b", 0, 0.5, 0.7557], ["Al", "2b", 0, 0.5, 0.0027], ["Al", "4d", 0, 0.1827, 0.6521], ["Al", "4d", 0, 0.1928, 0.3558]], "relaxed_in": "r²SCAN", "starting_structure": "a calculated one from the Open Quantum Materials Database"}, "values": {"filled_shells": {"La 5d": {"electrons_per_atom": 2.1, "centre_eV": -2.7, "lower_mark_eV": -6.6, "upper_mark_eV": -0.5}, "La 4f": {"electrons_per_atom": 0.2, "centre_eV": -1.64, "lower_mark_eV": -5.2, "upper_mark_eV": -0.2}, "Pt 5d": {"electrons_per_atom": 9.0, "centre_eV": -4.62, "lower_mark_eV": -5.9, "upper_mark_eV": -2.6}, "Au 5d": {"electrons_per_atom": 9.5, "centre_eV": -6.4, "lower_mark_eV": -7.2, "upper_mark_eV": -4.7}, "Al 3p": {"electrons_per_atom": 2.2, "centre_eV": -3.91, "lower_mark_eV": -8.2, "upper_mark_eV": -0.9}}, "states_at_the_fermi_level_per_eV_per_atom": 0.28, "mean_states_per_eV_per_atom_in_ranges_from_the_fermi_level": {"−1.5 to 0 eV": 0.32, "−0.3 to 0 eV": 0.29, "0 to 0.3 eV": 0.27, "0 to 1.5 eV": 0.39}, "shares_at_the_fermi_level_percent": {"Al 3p": 49, "La 5d": 20, "Pt 5d": 6, "La 4f": 5, "Au 5d": 3, "the rest": 17}, "states_at_the_fermi_level_per_eV_per_atom_of_its_element": {"La 5d": 0.45, "La 4f": 0.12, "Pt 5d": 0.14, "Au 5d": 0.07, "Al 3p": 0.22}}, "ground_state": {"method": "r²SCAN", "program": "our DFT code", "energy_above_hull_meV_per_atom": 50, "magnetic_order": "none"}, "notes_on_the_results": {"notes": ["Within 1.5 eV of the Fermi level the density of states, per eV and atom and averaged over about 0.1 eV, is highest (0.71) at the upper end of that range. Within 1.5 eV of the Fermi level it is lowest (0.24) at +0.70 eV."]}, "run_times": {"this_property": ["Our DFT code, r²SCAN single point with density of states (8 atoms, 10×10×10 k-mesh, 18×18×18 k-mesh for the density of states): 63 s on 16 vCPUs (AMD EPYC)."]}}